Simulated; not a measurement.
{"formula": "LiAl(NH2)4", "space_group": "P2_1/c", "property": "point defect", "of": {"defect": "C on N's site", "site": ["N", "4e", 0.2578, 0.7409, 0.969]}, "method": {"name": "r²SCAN+rVV10 supercell at one k-point, searched from several starting structures in PBEsol, corrected for its size, and set against HSE06's band edges", "program": "VASP 6.6.1, with our DFT code for the band edges and the permittivity, and pydefect 0.10.1 for the correction", "known_error": "Twenty-four acceptors' levels were 0.26 eV from measured ones on average, and mostly too deep; formation energies were 0.5 eV off for Schottky and Frenkel pairs, nearly all in halides, and a like calculation of neutral oxygen vacancies was 0.8 eV off."}, "notes": ["Only the nearest neighbours are listed, so longer bonds may be left out.", "The remaining notes are on the crystal's structure and ground state.", "The gap in r²SCAN+rVV10 is typically 20 to 30% too narrow, by our tests."], "caution": "Some of these results are doubtful; see the notes after them.", "values": {"stable_charges": null, "transition_levels": null, "formation_energy_with_fermi_level_at_valence_band_top_eV": null, "formation_energy_with_fermi_level_in_mid_gap_eV": null}, "structure": {"cell": {"a": 7.173, "b": 7.07, "c": 11.601, "beta": 126.99}, "sites": [["Li", "4e", 0.1507, 0.0384, 0.3772], ["Al", "4e", 0.3631, 0.7373, 0.3569], ["N", "4e", 0.2063, 0.5404, 0.2252], ["N", "4e", 0.2578, 0.7409, 0.969], ["N", "4e", 0.2618, 0.5381, 0.75], ["N", "4e", 0.3113, 0.2382, 0.017], ["H", "4e", 0.1023, 0.6953, 0.4274], ["H", "4e", 0.1421, 0.5592, 0.6422], ["H", "4e", 0.2088, 0.5474, 0.1385], ["H", "4e", 0.2368, 0.2498, 0.5686], ["H", "4e", 0.2461, 0.115, 0.9605], ["H", "4e", 0.2525, 0.0942, 0.7633], ["H", "4e", 0.3657, 0.7203, 0.5742], ["H", "4e", 0.3913, 0.038, 0.2605]], "relaxed_in": "r²SCAN+rVV10", "starting_structure": "a calculated one from the Open Quantum Materials Database"}, "ground_state": {"method": "r²SCAN+rVV10", "program": "our DFT code", "energy_above_hull_meV_per_atom": 0, "magnetic_order": "none"}, "notes_on_the_results": {"notes": ["Charges from +1 to −1 were calculated, in a supercell of 112 atoms whose images lie 10.1 Å apart. There, at one mean-value k-point, away from Γ, VASP relaxed ten defect structures with PBEsol, and then, with r²SCAN+rVV10, the best at each charge that the defect held. A relaxation stops, often at its first step in the second functional, once it is predicted to gain under 4 meV more in the first or 8 meV in the second, and that gain is counted. One that runs out of steps may have up to 50 meV left. The size correction (after Kumagai and Oba) uses a static permittivity of 3.7 to 4.4 by axis. Of three sites it is on the one that is lowest at a charge of −1, by 0.09 and 0.17 eV in PBEsol. Its other charges were started only there, and on another site its levels may differ. Of the four sites that N has, only three were calculated.", "The band edges are HSE06's, by our DFT code, 5.0 eV apart. Aligned by the mean electrostatic potential, HSE06's valence-band top lies 0.69 eV below r²SCAN+rVV10's, and its conduction-band bottom 0.38 eV above r²SCAN+rVV10's, whose gap is 3.94 eV with the supercell's settings. Unless it is said below, a deep level stays put while those edges move, so its depth changes by that edge's shift.", "The defect's levels aren't settled, since at a charge of +1 the whole cell rearranged. Started from the same rearrangement, the perfect supercell gains nothing that matters in PBEsol, so the rearrangement is the defect's own, and reaches too far for this cell.", "The study goes on without counting those runs of the defect, so none of the numbers below is settled. That leaves no calculated state at a charge of +1, though one there may be stable. It may lie far lower, so any formation energy below may be far too high, and any charge beyond those that were calculated is a guess. As the Fermi level rises through the gap, the defect's charge goes from 0 to −1. (0/−1) lies 3.75 eV above the valence-band top and 1.25 eV below the conduction-band bottom. A missing state could only deepen the acceptor level.", "At a charge of −1, it has 2 H at 1.10 Å, where N had 2 H at 1.01 Å, and lies 0.3 Å off the site. At a charge of 0, with one unpaired electron and 81% of the atoms' spin on one C, it has 2 H at 1.10 Å, where N had 2 H at 1.01 Å.", "Formation energy, not settled: 2.71 eV with the Fermi level in mid-gap (2.71 eV at the valence-band top and 1.46 eV at the conduction-band bottom), with chemical potentials, counted from the elements at 0 K, of −0.68 eV for C and −1.03 eV for N, in equilibrium with N₂ gas at 1000 K and 1 bar, solid AlN from the Materials Project, solid LiNH₂ from the Materials Project and solid CH₄ from the Materials Project. By these energies the crystal can't form from H₂ and N₂ at 1000 K and 1 bar (−0.71 eV for H and −1.03 eV for N), so the growth that needs the least of those gases is taken, whether or not it is the best.", "At a charge of −1 the defect can capture a hole from the valence-band top, which frees 3.75 eV. Its luminescence isn't settled, since its levels aren't, so these numbers are only for information. The atoms then move, by 2.2 amu^½ Å in mass-weighted distance, and give 0.93 eV to phonons, so the emission peaks at 2.82 eV. Of that relaxation, 0.30 eV is the correction for the cell's size, mostly for the ions' polarisation beyond it. The motion and its forces are only those within the cell. By the forces that set off that motion, the phonons' mean energy is 92 meV, and so the Huang–Rhys factor is 10. That makes the band 0.69 eV wide at half its height in the cold, and 0.71 eV at 300 K. The two states' parabolas cross 2.1 eV up, which is the classical barrier to capture without light. Any error in HSE06's gap passes into these energies.", "At a charge of +1 at least one starting structure didn't settle, or rearranged the whole cell, and is left out.", "These further numbers aren't settled. A state at a charge of +1 isn't counted, since the whole cell rearranged. If it is counted, then by r²SCAN+rVV10's own states, at +1, 0 and −1, (+1/0) lies 2.12 eV below the conduction-band bottom. The formation energy in mid-gap is then 2.32 eV, under the conditions of growth that favour the defect most.", "The remaining notes are on the crystal's structure and ground state.", "Learned potentials relaxed some other structures of this formula and put them higher, and DFT didn't calculate them, so one may still be lower."]}, "run_times": {"this_property": ["Our DFT code, r²SCAN single point, 2 runs (56 atoms): 7 s (96 k-points) and 12 s (24 k-points) on 16 vCPUs.", "Our DFT code, r²SCAN single point with band energies, 3 runs (56 atoms): from 5 s (24 k-points, bands at 5 k-points) to 14 s (48 k-points, bands at 4 k-points) on 16 vCPUs, summing to 28 s.", "Our DFT code, HSE06 single point (56 atoms, 12 k-points): 1.9 min on 16 vCPUs (Intel Xeon).", "Our DFT code, r²SCAN DFPT Γ-point phonons, permittivity and Born charges with their ground state (56 atoms, 24 k-points, further k-points of its own for the field's response): 1.9 min on 16 vCPUs (Intel Xeon).", "pydefect, finite-size charge corrections, 13 runs: 2 to 3 s each on 4 vCPUs (AMD EPYC), summing to 29 s.", "Its runs, timed or not, include those on the perfect crystal, and any on an element, but not those behind its hull of competing phases."]}}